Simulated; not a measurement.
{"formula": "LaRuSn3", "space_group": "I4mm", "property": "optical response and colour of a metal", "method": {"name": "r²SCAN", "program": "dft", "known_error": "In our tests on 21 metals, its reflectance near 633 nm missed the measured one by 4 percentage points in the median, but by 19 to 28 in copper, TiN and AuAl₂, and in an earlier test by 38 in VN."}, "notes": ["The spectrum is that of independent particles, without local fields or spin–orbit coupling. The free electrons' damping isn't calculated, but taken as 0.1 eV. The transitions between bands are smeared by 0.1 eV, and their lifetimes, which would smooth peaks and dips, are left out.", "A reflectance is a flat surface's at normal incidence, and the colour is that of its mirror reflection in daylight. They and ε are means over polarisations. The film is free-standing and has that mean ε, and the sunlight is AM1.5G. The sphere is far smaller than the wavelength, and a value for a range is a mean over photon energy. The dip is the lowest clear local minimum from 390 to 750 nm, and its place is only rough.", "r²SCAN misplaces the f levels of La, so the transitions from or to them are unreliable.", "The lowest plasmon is taken as the first energy at which ε₁ rises through zero with an ε₂ under 2, or under 5 if that zero is sharp. The strongest peak of energy loss can lie far higher. Over 8 eV ε₁ often grazes zero, so the plasmon can be many eV wide, and another zero could have counted. Its energy hasn't been tested against measurement."], "caution": "The crystal's structure or ground state is in some doubt; see the notes after the results.", "structure": {"cell": {"a": 4.769, "c": 11.064}, "sites": [["La", "2a", 0, 0, 0], ["Ru", "2a", 0, 0, 0.3325], ["Sn", "2a", 0, 0, 0.5596], ["Sn", "4b", 0, 0.5, 0.2405]], "relaxed_in": "r²SCAN", "starting_structure": "a calculated one from the Alexandria database"}, "values": {"unscreened_plasma_energy_of_free_electrons_eV": 3.52, "least_unscreened_plasma_energy_over_polarisations_eV": 3.02, "polarisation_of_plasmon_and_onset": "along c", "lowest_plasmon_eV": 13.67, "interband_onset_eV": null, "reflectance_percent": {"450 nm": 46, "550 nm": 53, "633 nm": 53, "650 nm": 53}, "permittivity_at_633_nm": {"ε1": 2.1, "ε2": 21}, "dip_in_reflectance": {"wavelength_nm": 420, "reflectance_percent": 45}, "interband_ε2": {"0.5 eV": 19, "0.75 eV": 32, "1 eV": 21, "1.25 eV": 28, "1.5 eV": 33, "2 eV": 20, "3 eV": 14, "5 eV": 9.9}, "colour_CIELAB": {"L*": 77, "a*": -1, "b*": 6, "C*": 6}, "sunlight_absorbed_by_an_opaque_piece_percent": 46, "daylight_through_a_10_nm_film_percent": 23, "width_of_hyperbolic_range_eV": 0.0, "absorption_of_a_small_sphere_in_water_um2_per_um3": {"400 to 700 nm": 14, "700 to 1350 nm": 4.4}, "mean_interband_ε2_from_800_to_2500_nm": 28}, "ground_state": {"method": "r²SCAN", "program": "dft", "energy_above_hull_meV_per_atom": 42, "magnetic_order": "none"}, "notes_on_the_results": {"notes": ["The free electrons' plasma energy is 3.52 eV (3.0 across c and 4.3 along c). The plasmon is given for light polarised along c, where the crystal conducts best. That polarisation's ε₁ first rises through zero at 0.65 eV, but with an ε₂ of 34 that is too damped to count as a plasmon. The lowest zero that is sharp, or has little loss, is the plasmon at 13.67 eV.", "Up to 8 eV, the mean ε₂ of the transitions between bands has local peaks of 33 at 0.8 eV and 34 at 1.4 eV. For light polarised along c, the ε₂ of the transitions between bands is already over 1 at 0.3 eV, the lowest energy that is looked at, so no onset is given. A clear window, in which it stays under 1 just above the plasmon, is looked for only where the plasmon lies under 5 eV.", "At 633 nm, depending on the polarisation, it reflects 54% across c and 51% along c, a contrast of 3 points.", "The absorption of a small sphere of it in water has no strong, clear peak between 0.5 and 5 eV, but rises to 54 μm² per μm³ by 5 eV. The sphere's plasmon needs ε₁ near −3.5 and a small ε₂.", "From 2.19 eV to 2.73 eV, ε₁ is negative for one polarisation and positive for another, and that is the widest of several such stretches. But to count as hyperbolic it has to be larger in size than ε₂ in both, and no such range is 0.05 eV wide. Within that stretch it comes nearest at 2.55 eV, where ε is 2.4 + 17i across c and −2.1 + 14i along c.", "The remaining notes are on the crystal's structure and ground state.", "The crystal lies 42 meV per atom above another structure of this formula, a measured one (COD 1523524) in space group Pm-3n."]}, "run_times": {"this_property": ["r²SCAN single point with independent-particle optics (5 atoms, 512 k-points, 89 bands, k·p interpolation between the k-points): 67 s on 4 vCPUs (AMD EPYC)."]}}